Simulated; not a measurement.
{"formula": "ScAl2", "space_group": "P6_3/mmc", "property": "electric field gradients and quadrupole couplings", "method": {"name": "r²SCAN", "program": "dft", "known_error": "In our tests on 74 crystals, 83 quadrupole couplings of various elements lay typically 10% from the measured ones, and within 25% four times in five, though small ones can be far off."}, "notes": ["The gradients are for atoms at rest. Vzz is the tensor's principal value of largest size. A coupling is the size of eQVzz/h, for the isotope's tabulated quadrupole moment Q (Stone, IAEA, INDC(NDS)-0833, 2021). A site's number counts its element's sites in the structure's order."], "caution": "Some of these results are doubtful; see the notes after them.", "values": {"sites": {"Sc": {"Vzz_1e21_V_per_m2": -0.32, "asymmetry": 0.0, "isotope": "45Sc", "quadrupole_coupling_size_MHz": 1.69, "highest_NQR_line_MHz": 0.361}, "Al1": {"Vzz_1e21_V_per_m2": 1.27, "asymmetry": 0.0, "Vzz_axis": "along c", "isotope": "27Al", "quadrupole_coupling_size_MHz": 4.5, "highest_NQR_line_MHz": 1.35}, "Al2": {"Vzz_1e21_V_per_m2": -0.46, "asymmetry": 0.89, "Vzz_axis": "at right angles to c", "isotope": "27Al", "quadrupole_coupling_size_MHz": 1.63, "highest_NQR_line_MHz": 0.439}}}, "structure": {"cell": {"a": 5.33, "c": 8.764}, "sites": [["Sc", "4f", "1/3", "2/3", 0.0673], ["Al", "2a", 0, 0, 0], ["Al", "6h", 0.8293, 0.6586, 0.25]], "relaxed_in": "r²SCAN", "starting_structure": "a calculated one from the Open Quantum Materials Database"}, "ground_state": {"method": "r²SCAN", "program": "dft", "energy_above_hull_meV_per_atom": 6, "magnetic_order": "none"}, "notes_on_the_results": {"notes": ["By Löwdin's projections, Al1's p orbital along the axis of Vzz holds 0.65 electrons, and the two across it 0.87 each on average; Al2's p orbital along the axis of Vzz holds 0.89 electrons, and the two across it 0.79 each on average. These counts move charge from anions to cations, so they compare only between sites with like neighbours, and to about 0.03 electron. In our tests such counts followed large changes of a gradient, but not always those of about 10%.", "At Sc, a coarser mesh of k-points may change the gradient by up to a quarter, or by 0.04 × 10²¹ V/m² where it is small.", "Where the asymmetry is near 1, Vzz's sign and axis say little.", "The remaining notes are on the crystal's structure and ground state.", "The crystal lies 6 meV per atom above another structure of this formula, one from the Materials Project in space group Fd-3m."]}, "run_times": {"this_property": ["r²SCAN single point with electric field gradients (12 atoms, 1,152 k-points): 5 s on 16 vCPUs (AMD EPYC).", "r²SCAN single point with electric field gradients (12 atoms, 600 k-points): 11 s on 4 vCPUs (AMD EPYC).", "r²SCAN single point (12 atoms, 600 k-points): 15 s on 4 vCPUs (AMD EPYC).", "Together these used 3.1 vCPU-minutes."]}}